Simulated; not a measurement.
{"formula": "NaFe3(SO4)2(OH)6", "space_group": "C2", "property": "dielectric response", "method": {"name": "r²SCAN+U (U = 2.5 eV on Fe) finite displacements for the vibrations and the Born charges, by forces and Berry phases, and HSE06 perturbation theory for the electronic permittivity, at 0 K, in its magnetic order", "program": "dft", "known_error": "In our tests of this method on magnetic insulators in which HSE06 gave a value, most of them with a U, the electronic permittivity was typically 5% from the measured one (12 crystals, whose mean errors reached 10%), and the static one typically 7% (15, many measured at room temperature, whose mean errors reached 21%), but no tested crystal was molecular or hydrogen-bonded."}, "notes": ["Perturbation theory here doesn't take r²SCAN with spin, so the electronic permittivity is HSE06's, on the same structure.", "Harmonic stretches of bonds to H lie several per cent above the real ones.", "Any group that turns in the real crystal, and would add to the static permittivity, is held here in one orientation.", "The indices and the reflectance, at normal incidence, hold well below the gap and above the vibrations, and the polarisability is by Clausius and Mossotti's relation. A single permittivity is a mean over directions, and the single index and the reflectance follow from the mean electronic permittivity. The principal indices are listed lowest first, and the birefringence is their spread.", "Tensors have x along a and y in the plane of a and b, and a Born tensor is that of the atom at its site's listed position, with a row for each direction of the field. An element's sites are numbered in the structure's order.", "The listed frequencies are harmonic, at Γ and transverse, with each degenerate set given once. Stability away from Γ wasn't calculated.", "The static permittivity is for a cell that keeps its shape, so it leaves out any part from a piezoelectric strain.", "The remaining notes are on the crystal's structure and ground state.", "In our tests on oxides, the gap in r²SCAN with a U missed measured ones by 0.5 eV on average, and was about as often too wide as too narrow.", "r²SCAN+U can choose the wrong magnetic order, or give one to a crystal that really has none."], "caution": "The crystal's structure or ground state is in some doubt; see the notes after the results.", "values": {"static_permittivity": 13.7, "electronic_permittivity": 3.11, "ionic_permittivity": 10.5, "refractive_index": 1.76, "principal_refractive_indices": [1.696, 1.792, 1.803], "birefringence": 0.107, "reflectance_below_the_gap": 0.076, "electronic_polarisability_Å3_per_formula_unit": 25.3, "static_permittivity_tensor": [[9.98, 0, 2.97], [0, 15.3, 0], [2.97, 0, 15.7]], "electronic_permittivity_tensor": [[2.92, 0, 0.11], [0, 3.25, 0], [0.11, 0, 3.17]], "born_charges_e": [{"site": "Na", "mean": 1.21, "tensor": [[1.3, 0, -0.05], [0, 1.16, 0], [-0.06, 0, 1.18]]}, {"site": "Fe1", "mean": 3.7, "tensor": [[3.31, 0, 0.5], [0, 3.68, 0], [0.71, 0, 4.11]]}, {"site": "Fe2", "mean": 3.7, "tensor": [[3.05, -0.05, 0.27], [0.13, 4.22, -0.41], [0.16, -0.29, 3.82]]}, {"site": "H1", "mean": 0.58, "tensor": [[0.71, 0.47, 0.14], [0.28, 0.7, 0.14], [0.01, 0.06, 0.34]]}, {"site": "H2", "mean": 0.56, "tensor": [[0.69, -0.47, 0.13], [-0.27, 0.68, -0.15], [0.01, -0.08, 0.32]]}, {"site": "H3", "mean": 0.58, "tensor": [[0.39, 0, -0.31], [0, 0.31, 0.01], [-0.07, 0, 1.05]]}, {"site": "S", "mean": 3.95, "tensor": [[4.07, -0.01, -0.06], [-0.03, 3.88, -0.06], [-0.07, -0.07, 3.9]]}, {"site": "O1", "mean": -1.74, "tensor": [[-1.37, 0.03, -0.57], [-0.06, -1.71, -0.7], [-0.53, -0.69, -2.16]]}, {"site": "O2", "mean": -1.68, "tensor": [[-1.35, -0.06, -0.54], [0, -1.62, 0.59], [-0.49, 0.65, -2.06]]}, {"site": "O3", "mean": -1.74, "tensor": [[-2.5, 0.01, 0.48], [0.01, -1.27, 0.01], [0.48, 0.01, -1.46]]}, {"site": "O4", "mean": -1.64, "tensor": [[-1.38, 0.32, 0.38], [0.47, -1.98, -0.85], [0.46, -0.77, -1.56]]}, {"site": "O5", "mean": -1.66, "tensor": [[-1.37, -0.34, 0.38], [-0.5, -1.99, 0.88], [0.51, 0.84, -1.61]]}, {"site": "O6", "mean": -1.65, "tensor": [[-2.32, 0, -0.71], [-0.04, -0.9, -0.02], [-0.9, -0.01, -1.74]]}, {"site": "O7", "mean": -1.72, "tensor": [[-0.94, 0.03, 0.19], [0.01, -2.74, -0.01], [0.1, 0.08, -1.49]]}], "infrared_active_frequencies_cm-1": [40, 43, 107, 117, 124, 134, 134, 137, 137, 158, 159, 175, 183, 184, 204, 205, 220, 221, 228, 231, 232, 237, 258, 258, 289, 307, 338, 362, 362, 425, 438, 440, 440, 447, 447, 453, 466, 467, 492, 494, 501, 554, 556, 587, 590, 596, 610, 611, 613, 628, 657, 657, 706, 707, 801, 981, 999, 1002, 1023, 1025, 1031, 1037, 1040, 1090, 1091, 1112, 1113, 1140, 1144, 3518, 3519, 3531, 3532, 3570, 3579], "permittivity_that_each_adds": [2.94, 2.42, 0.0, 0.93, 0.0, 0.01, 0.01, 0.01, 0.01, 0.14, 0.14, 0.0, 0.0, 0.01, 0.06, 0.06, 0.65, 0.62, 0.01, 0.02, 0.01, 0.07, 0.1, 0.09, 0.0, 0.47, 0.06, 0.0, 0.0, 0.02, 0.0, 0.03, 0.03, 0.0, 0.0, 0.01, 0.26, 0.25, 0.06, 0.18, 0.14, 0.0, 0.0, 0.05, 0.0, 0.19, 0.0, 0.0, 0.0, 0.03, 0.0, 0.0, 0.02, 0.01, 0.0, 0.0, 0.01, 0.0, 0.06, 0.09, 0.04, 0.01, 0.0, 0.05, 0.05, 0.0, 0.0, 0.12, 0.0, 0.01, 0.0, 0.0, 0.01, 0.01, 0.0], "other_optical_frequencies_cm-1": [], "highest_polar_longitudinal_frequency_cm-1": 3594}, "measured": ["Measured on NaFe3(SO4)2(OH)6 (natrojarosite, R-3m): refractive index 1.832 (at 589 nm, in the basal plane).", "Measured on NaFe3(SO4)2(OH)6 (natrojarosite, R-3m): refractive index 1.83 (single crystal, at 589 nm, in the basal plane)."], "structure": {"cell": {"a": 11.782, "b": 7.344, "c": 6.936, "beta": 121.2}, "sites": [["Na", "2a", 0, 0, 0], ["Fe", "2b", 0, 0.9816, 0.5], ["Fe", "4c", 0.249, 0.7327, 0.9998], ["H", "4c", 0.012, 0.6884, 0.6936], ["H", "4c", 0.0125, 0.2785, 0.692], ["H", "4c", 0.193, 0.4828, 0.7183], ["S", "4c", 0.1869, 0.4824, 0.3141], ["O", "4c", 0.069, 0.1708, 0.7434], ["O", "4c", 0.07, 0.7948, 0.7421], ["O", "4c", 0.098, 0.4832, 0.4037], ["O", "4c", 0.1613, 0.317, 0.1744], ["O", "4c", 0.1615, 0.6475, 0.1742], ["O", "4c", 0.1734, 0.9822, 0.4955], ["O", "4c", 0.2426, 0.483, 0.8827]], "relaxed_in": "r²SCAN+U (U = 2.5 eV on Fe)", "starting_structure": "a measured one from the Crystallography Open Database"}, "ground_state": {"method": "r²SCAN+U", "program": "dft", "energy_above_hull_meV_per_atom": 0, "magnetic_order": "antiferromagnetic"}, "notes_on_the_results": {"notes": ["Of the 10.5 that the ions add to the mean permittivity, 2.94 comes from the vibration at 40 cm⁻¹ (kinetic energy 88% Na), 2.42 from that at 43 cm⁻¹ (88% Na) and 0.93 from that at 117 cm⁻¹ (88% Na). The polar vibrations' mean frequency, weighted by what each adds and taken over inverse squares, is 57 cm⁻¹.", "The lowest optical vibration's kinetic energy is 88% Na, and the highest one's 94% H.", "For comparison, the crystal was relaxed again and calculated wholly in PBEsol, with a U of 3.5 eV on Fe. Its volume there is 0.6% smaller. Its gap on the k-mesh is then 1.84 eV. That gives a mean electronic permittivity of 3.83 and a static one of 14.3, with the lowest vibration at 44 cm⁻¹. That relaxation, and any run in PBEsol with phonons or Berry phases, count in this record's times, but not in its values.", "The remaining notes are on the crystal's structure and ground state.", "The crystal's relaxation began in space group R-3m with 26 atoms in the primitive cell, and didn't keep that symmetry.", "In rougher runs, whose k-points may differ, another magnetic order lies only 0.6 meV per Fe above the one that is given, and has a gap in r²SCAN+U that is about 0.3 eV narrower.", "A non-collinear magnetic order, of which none was calculated, is likely to be lower."]}, "run_times": {"this_property": ["r²SCAN+U finite-difference Γ-point phonons with their ground state (52 atoms, 36 k-points, spin-polarised): 60 min on 16 vCPUs (Intel Xeon).", "r²SCAN+U single point with Berry-phase polarisation, 79 runs (52 atoms, 60 k-points, spin-polarised): 39 s to 2.9 min each on 16 vCPUs, summing to 1.9 h.", "HSE06 single point (52 atoms, 12 k-points, spin-polarised): 80 s on 16 vCPUs (Intel Xeon).", "HSE06 DFPT permittivity and Born charges with their ground state (52 atoms, 12 k-points, further k-points of its own for the field's response, spin-polarised): 7.2 min on 32 vCPUs (AMD EPYC).", "PBEsol+U single point, 2 runs (52 atoms, spin-polarised): 22 s (24 k-points) and 44 s (90 k-points) on 16 vCPUs (Intel Xeon).", "PBEsol+U relaxation (52 atoms, 24 k-points, spin-polarised, 7 steps): 29 s on 16 vCPUs (AMD EPYC).", "PBEsol+U single point with band energies, 2 runs (52 atoms, 90 k-points, spin-polarised): 56 s (bands at 52 k-points) and 1.7 min (bands at 15 k-points) on 16 vCPUs.", "PBEsol+U DFPT Γ-point phonons, permittivity and Born charges with their ground state (52 atoms, 36 k-points, further k-points of its own for the field's response, spin-polarised): 9.0 min on 16 vCPUs (Intel Xeon).", "Together these used 54 vCPU-hours."]}}